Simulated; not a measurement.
{"formula": "Cu2SiSe3", "space_group": "Cc", "property": "electric field gradients and quadrupole couplings", "method": {"name": "r²SCAN", "program": "dft", "known_error": "In our tests on 74 crystals, 83 quadrupole couplings of various elements lay typically 10% from the measured ones, and within 25% four times in five, though small ones can be far off."}, "notes": ["The gradients are for atoms at rest. Vzz is the tensor's principal value of largest size. A coupling is the size of eQVzz/h, for the isotope's tabulated quadrupole moment Q (Stone, IAEA, INDC(NDS)-0833, 2021). A site's number counts its element's sites in the structure's order.", "The remaining notes are on the crystal's structure and ground state.", "r²SCAN puts Cu's and Ag's filled d levels too high, so such a compound's gap is typically 0.6 to 1.1 eV too narrow, and can close."], "values": {"sites": {"Cu1": {"Vzz_1e21_V_per_m2": 3.64, "asymmetry": 0.43, "Vzz_axis": "along a", "isotope": "63Cu", "quadrupole_coupling_size_MHz": 19.4, "highest_NQR_line_MHz": 9.98}, "Cu2": {"Vzz_1e21_V_per_m2": 1.63, "asymmetry": 0.05, "Vzz_axis": "at 76° to its shortest bond (to Se)", "isotope": "63Cu", "quadrupole_coupling_size_MHz": 8.66, "highest_NQR_line_MHz": 4.33}, "Si": {"Vzz_1e21_V_per_m2": -2.81, "asymmetry": 0.74}, "Se1": {"Vzz_1e21_V_per_m2": 26.4, "asymmetry": 0.1}, "Se2": {"Vzz_1e21_V_per_m2": -24.9, "asymmetry": 0.7}, "Se3": {"Vzz_1e21_V_per_m2": 26.9, "asymmetry": 0.13}}}, "structure": {"cell": {"a": 6.676, "b": 11.729, "c": 6.681, "beta": 108.48}, "sites": [["Cu", "4a", 0, 0.0869, 0], ["Cu", "4a", 0.0093, 0.2549, 0.5022], ["Si", "4a", 0.0264, 0.4152, 0.0232], ["Se", "4a", 0.383, 0.4153, 0.1219], ["Se", "4a", 0.3877, 0.0786, 0.1438], ["Se", "4a", 0.388, 0.2417, 0.6259]], "relaxed_in": "r²SCAN", "starting_structure": "a calculated one from the Materials Project"}, "ground_state": {"method": "r²SCAN", "program": "dft", "energy_above_hull_meV_per_atom": 19, "magnetic_order": "none"}, "notes_on_the_results": {"notes": ["By Löwdin's projections, Cu1's d orbitals hold 9.83 electrons, and dxy + dx²−y² − (dxz + dyz)/2 − dz² is +0.01, with z along the axis of Vzz; Cu2's d orbitals hold 9.83 electrons, and dxy + dx²−y² − (dxz + dyz)/2 − dz² is +0.01, with z along the axis of Vzz. These counts move charge from anions to cations, so they compare only between sites with like neighbours, and to about 0.03 electron. A positive imbalance makes Vzz more positive, but uneven p orbitals, which aren't counted, often outweigh it."]}, "run_times": {"this_property": ["r²SCAN single point with electric field gradients (12 atoms, 180 k-points): 52 s on 4 vCPUs (AMD EPYC).", "r²SCAN single point (12 atoms, 180 k-points): 43 s on 4 vCPUs (AMD EPYC).", "Together these used 6.3 vCPU-minutes."]}}